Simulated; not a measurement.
{"formula": "CsSnSe3", "space_group": "P-1", "property": "lattice thermal conductivity", "of": {"temperature_K": 300}, "method": {"name": "the phonons' Boltzmann equation with three-phonon, four-phonon and isotope scattering, and wave-like tunnelling between branches, on forces from r²SCAN+rVV10", "program": "The DFT code, phono3py 4.13 and FourPhonon 1.3, with our own scripts for the force constants", "known_error": "In our test of r²SCAN near 300 K on 44 crystals that are bonded in three dimensions, it lay typically 13% above single crystals' measured values and 50% above polycrystals', and one in ten was off by a factor of 2."}, "notes": ["The crystal is taken as perfectly ordered, and any mixing of its elements on one kind of site, as in a solid solution, would usually lower the conductivity, and greatly if their masses differ widely.", "The conductivity is a mean over directions, for the perfect lattice as it is at 0 K, whether or not that survives to this temperature.", "The force constants were fitted to the forces in 142 randomly displaced supercells, with Born charges found by perturbation theory with r²SCAN.", "The strongest bonds set the cubic forces' share, which says little of a loosely held atom.", "The carriers' medians are weighted by the heat that each mode carries, and that of the free path needn't be the product of the other two. These medians follow whichever modes still carry the heat, so more scattering can raise them.", "The carriers' speed along a direction is only its part that way, and the figures that name no direction are of the mean.", "Branches are counted from the lowest at each wavevector.", "The phonons' mesh has 1,089 wavevectors, and a listed mode's share of the heat is that of all its equivalent wavevectors together. The modes nearest Γ also stand for the longer waves that the mesh misses, so their shares, and those of the lowest frequencies, depend on the mesh. The four-phonon rates are sampled at random, so the lifetime and share of a mode that is scattered mostly that way can be far off.", "Tunnelling between branches is in the conductivity, and is left out of the shares of the heat and of the medians.", "An element's sites are numbered in the order in which the structure lists them.", "Wavevectors q are in the reciprocal axes of the conventional cell.", "The values leave out spin–orbit coupling.", "The remaining notes are on the crystal's structure and ground state.", "The gap in r²SCAN+rVV10 is typically 20 to 30% too narrow, by our tests."], "values": {"conductivity_W_per_m_K": 0.73, "conductivity_by_axis_W_per_m_K": {"a": 1.1, "b": 0.44, "c": 0.73}, "principal_conductivities_W_per_m_K": [0.34, 0.71, 1.1], "isotopically_pure_conductivity_W_per_m_K": 0.73, "conductivity_in_100_nm_grains_W_per_m_K": 0.59, "conductivity_by_axis_within_one_100_nm_grain_W_per_m_K": {"a": 0.92, "b": 0.36, "c": 0.58}, "frequency_below_which_heat_is_carried_in_100_nm_grains_cm-1": {"50%": 27, "90%": 118}, "percent_of_heat_by_the_lowest_three_branches_in_100_nm_grains": 61, "lattice_thermal_diffusivity_mm2_per_s": 0.61, "isochoric_heat_capacity_MJ_per_m3_K": 1.18, "heat_carriers": {"median_free_path_nm": 14, "median_speed_km_per_s": 1.4, "median_lifetime_ps": 8.6, "percent_of_heat_capacity_that_carries_half_the_heat": 0.98}, "heat_carriers_along_the_best_direction": {"median_speed_km_per_s": 1.2, "median_lifetime_ps": 6.8, "percent_of_heat_capacity_that_carries_half_the_heat": 0.87}, "heat_carriers_along_the_worst_direction": {"median_speed_km_per_s": 0.76, "median_lifetime_ps": 11, "percent_of_heat_capacity_that_carries_half_the_heat": 0.42}, "frequency_below_which_heat_is_carried_cm-1": {"50%": 21, "90%": 99}, "percent_of_heat_by_frequency_cm-1": {"0 to 20": 47, "20 to 40": 24, "40 to 60": 10, "60 to 80": 6, "80 to 100": 3, "100 to 120": 2, "120 to 140": 2, "140 to 160": 1, "160 to 180": 1, "over 180": 4}, "percent_of_heat_by_branch": {"1": 22, "2": 21, "3": 25, "4": 3, "5": 3, "6": 2, "7 to 30": 23}, "modes_that_carry_the_most_heat": [{"branch": 3, "at": "q = (1/11, −1/11, 0)", "equivalent_wavevectors": 2, "frequency_cm-1": 16, "speed_km_per_s": 3.3, "lifetime_ps": 39, "percent_of_heat": 2.9}, {"branch": 3, "at": "q = (0, 0, 1/9)", "equivalent_wavevectors": 2, "frequency_cm-1": 15, "speed_km_per_s": 2.8, "lifetime_ps": 44, "percent_of_heat": 2.3}, {"branch": 3, "at": "q = (1/11, 0, −1/9)", "equivalent_wavevectors": 2, "frequency_cm-1": 18, "speed_km_per_s": 3.4, "lifetime_ps": 27, "percent_of_heat": 2.2}, {"branch": 3, "at": "q = (1/11, 0, 0)", "equivalent_wavevectors": 2, "frequency_cm-1": 18, "speed_km_per_s": 3.5, "lifetime_ps": 24, "percent_of_heat": 1.8}, {"branch": 3, "at": "q = (0, 1/11, −1/9)", "equivalent_wavevectors": 2, "frequency_cm-1": 14, "speed_km_per_s": 2.6, "lifetime_ps": 37, "percent_of_heat": 1.6}, {"branch": 2, "at": "q = (1/11, 0, 0)", "equivalent_wavevectors": 2, "frequency_cm-1": 9, "speed_km_per_s": 2.0, "lifetime_ps": 62, "percent_of_heat": 1.6}, {"branch": 1, "at": "q = (0, 0, 1/9)", "equivalent_wavevectors": 2, "frequency_cm-1": 6, "speed_km_per_s": 1.7, "lifetime_ps": 70, "percent_of_heat": 1.3}, {"branch": 3, "at": "q = (−1/11, 1/11, 1/9)", "equivalent_wavevectors": 2, "frequency_cm-1": 20, "speed_km_per_s": 3.2, "lifetime_ps": 19, "percent_of_heat": 1.2}], "heat_capacity_weighted_anharmonic_linewidth_percent_of_frequency": 3.9, "cubic_forces_at_classical_thermal_displacements_percent_of_harmonic": 21, "four_phonon_percent_of_heat_carrying_phonons_scattering": 16, "tunnelling_percent_of_conductivity": 16}, "structure": {"cell": {"a": 7.13, "b": 7.112, "c": 8.08, "alpha": 93.55, "beta": 115.83, "gamma": 109.27}, "sites": [["Cs", "2i", 0.231, 0.1892, 0.3693], ["Sn", "2i", 0.2236, 0.5143, 0.9271], ["Se", "2i", 0.1851, 0.6228, 0.6148], ["Se", "2i", 0.228, 0.6986, 0.2115], ["Se", "2i", 0.3358, 0.2091, 0.9476]], "relaxed_in": "r²SCAN+rVV10", "starting_structure": "a calculated one from the Materials Project"}, "ground_state": {"method": "r²SCAN+rVV10", "program": "dft", "energy_above_hull_meV_per_atom": 0, "magnetic_order": "none"}, "notes_on_the_results": {"notes": ["The direction of the lowest principal value lies 17° from the normal to a and c.", "The conductivity would be 18% higher without four-phonon scattering, and unchanged in the relaxation-time approximation.", "Our own correction for the longest sound waves, which phono3py's mesh samples poorly, gives 11% of the conductivity.", "The grains' walls are taken to scatter every phonon. The conductivity in grains includes 0.11 W/(m K) of tunnelling, which was calculated again with the walls' scattering added to the modes' widths. The values by axis within one grain include tunnelling.", "Tunnelling isn't calculated again for the mean values without four-phonon scattering and with one isotope of each element, but is held at 0.11 W/(m K).", "By the fitted force constants, the lowest optical mode at Γ is 41 cm⁻¹, with 85% of its kinetic energy on Cs and 15% on Se; and the lowest mode of the waves that double the cell, at q = (0, 1/2, 0), is 11 cm⁻¹, moving the atoms mostly along c, with 51% of its kinetic energy on Se (19% on Se3 and 17% on Se1), 25% on Sn and 24% on Cs. Under 40 cm⁻¹ the fit can be off by tens of cm⁻¹, and can hide a weak instability. A mode can be low because its atoms are heavy, so these shares needn't show which atom is held most loosely.", "A separate calculation of its harmonic spectrum, by frozen waves, found no imaginary mode at its own wavevectors."]}, "run_times": {"this_property": ["Drawing of randomly displaced supercells: 1 s on 4 vCPUs (AMD EPYC).", "r²SCAN+rVV10 single point, 138 runs: from 8 s (30 atoms, 6 k-points) to 29 s (50 atoms, 12 k-points) on 16 vCPUs (AMD EPYC), summing to 33 min.", "r²SCAN+rVV10 single point, 8 runs (30 atoms, 4 k-points): 15 to 19 s each on 4 vCPUs (AMD EPYC), summing to 2.4 min.", "r²SCAN DFPT permittivity and Born charges with their ground state (10 atoms, 48 k-points, further k-points of its own for the field's response): 87 s on 16 vCPUs (AMD EPYC).", "phono3py and FourPhonon, phonon Boltzmann transport with three-phonon scattering and randomly sampled four-phonon processes, after a fit of force constants to given forces (10 atoms, 1,089 three-phonon q-points): 10 min on 16 vCPUs (AMD EPYC).", "Together these used 12 vCPU-hours."]}}